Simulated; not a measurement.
{"series": "Ions by the loss of Br from SiHₙBr2, in the gas", "what_changes": "the number of H ligands, n", "about": "These values are gathered from the members' own records, and the series may have further members that aren't given here. A pair of members is compared in the methods that have both. The methods disagree on it if two put it in opposite orders, each by more than any stated margin, and it's otherwise too close to tell if one is within that margin. Signs are counted likewise. A percentage is null where the mean size is within the margin. Agreement between methods doesn't show that they're right.", "quantities": [{"quantity": "the threshold at 0 K of dissociative attachment, with the electron on what is lost, in eV", "methods_and_checks": ["A threshold is the least energy that an electron has to bring for the parts at rest, with no barrier or resonance calculated, and a negative one means that the step gives out energy. Single points in PySCF, in a triple-zeta basis with diffuse functions (quadruple zeta for CCSD(T)), on ωB97X-D3(BJ) structures, with a shared spin–orbit shift and, unless the value is vertical, zero-point energy. A member may never have been made. Each ion has the lowest form that any start reached. Other isomers weren't searched for, and may lie lower. Thresholds of attachment aren't checked against measurements."], "members": [{"member": "e⁻ + SiBr2 → SiBr + Br⁻", "ωB97M-V": 0.47, "PBE0-D3(BJ)": 0.43, "r²SCAN-D4": 0.4, "B2GP-PLYP-D3(BJ)": 0.42, "CCSD(T)": 0.36}, {"member": "e⁻ + SiHBr2 → SiHBr + Br⁻", "ωB97M-V": -0.76, "PBE0-D3(BJ)": -0.42, "r²SCAN-D4": -0.33, "B2GP-PLYP-D3(BJ)": -0.55, "CCSD(T)": -0.7}, {"member": "e⁻ + SiH2Br2 → SiH2Br + Br⁻", "ωB97M-V": 0.68, "PBE0-D3(BJ)": 0.6, "r²SCAN-D4": 0.52, "B2GP-PLYP-D3(BJ)": 0.65, "CCSD(T)": 0.64}], "agreement": {"margin": 0.05, "all methods": {"on_each_member's_sign": {"agree": 3, "disagree": 0}, "on_each_pair's_order": {"agree": 3, "disagree": 0}}, "PBE0-D3(BJ) against ωB97M-V": {"on_each_member's_sign": {"agree": 3, "disagree": 0}, "on_each_pair's_order": {"agree": 3, "disagree": 0}, "mean_difference": 0.0733, "mean_absolute_difference_as_percent_of_the_mean_size": 24.1, "mean_absolute_difference_in_changes_between_members_as_percent_of_their_mean_size": 29.2}, "r²SCAN-D4 against ωB97M-V": {"on_each_member's_sign": {"agree": 3, "disagree": 0}, "on_each_pair's_order": {"agree": 3, "disagree": 0}, "mean_difference": 0.0667, "mean_absolute_difference_as_percent_of_the_mean_size": 34.6, "mean_absolute_difference_in_changes_between_members_as_percent_of_their_mean_size": 41.0}, "B2GP-PLYP-D3(BJ) against ωB97M-V": {"on_each_member's_sign": {"agree": 3, "disagree": 0}, "on_each_pair's_order": {"agree": 3, "disagree": 0}, "mean_difference": 0.0433, "mean_absolute_difference_as_percent_of_the_mean_size": 15.2, "mean_absolute_difference_in_changes_between_members_as_percent_of_their_mean_size": 18.1}, "CCSD(T) against ωB97M-V": {"on_each_member's_sign": {"agree": 3, "disagree": 0}, "on_each_pair's_order": {"agree": 3, "disagree": 0}, "mean_difference": -0.03, "mean_absolute_difference_as_percent_of_the_mean_size": 11.0, "mean_absolute_difference_in_changes_between_members_as_percent_of_their_mean_size": 11.8}}}, {"quantity": "the threshold at 0 K of dissociative ionisation, in eV", "methods_and_checks": ["A threshold is the least energy that an electron has to bring for the parts at rest, with no barrier or resonance calculated, and a negative one means that the step gives out energy. Single points in PySCF, in a triple-zeta basis with diffuse functions (quadruple zeta for CCSD(T)), on ωB97X-D3(BJ) structures, with a shared spin–orbit shift and, unless the value is vertical, zero-point energy. A member may never have been made. Each ion has the lowest form that any start reached. Other isomers weren't searched for, and may lie lower. The check that follows covers only the members that are marked as within it. On 16 measured thresholds of dissociative ionisation (of halomethanes, three hydrides and three carbonyls), ωB97M-V is off by a mean of 0.25 eV (2.1%), which passes the limit of 3% that was set beforehand, as do its trends."], "members": [{"member": "e⁻ + SiBr2 → SiBr⁺ + Br + 2 e⁻", "ωB97M-V": 10.8, "PBE0-D3(BJ)": 11.08, "r²SCAN-D4": 11.15, "B2GP-PLYP-D3(BJ)": 10.88, "CCSD(T)": 10.89}, {"member": "e⁻ + SiHBr2 → SiHBr⁺ + Br + 2 e⁻", "ωB97M-V": 11.48, "PBE0-D3(BJ)": 11.71, "r²SCAN-D4": 11.76, "B2GP-PLYP-D3(BJ)": 11.56, "CCSD(T)": 11.59}, {"member": "e⁻ + SiH2Br2 → SiH2Br⁺ + Br + 2 e⁻", "ωB97M-V": 11.6, "PBE0-D3(BJ)": 11.75, "r²SCAN-D4": 11.8, "B2GP-PLYP-D3(BJ)": 11.61, "CCSD(T)": 11.67}], "agreement": {"margin": 0.05, "all methods": {"on_each_member's_sign": {"agree": 3, "disagree": 0}, "on_each_pair's_order": {"agree": 2, "disagree": 0, "too_close_to_tell": 1}}, "PBE0-D3(BJ) against ωB97M-V": {"on_each_member's_sign": {"agree": 3, "disagree": 0}, "on_each_pair's_order": {"agree": 2, "disagree": 0, "too_close_to_tell": 1}, "mean_difference": 0.22, "mean_absolute_difference_as_percent_of_the_mean_size": 1.9, "mean_absolute_difference_in_changes_between_members_as_percent_of_their_mean_size": 16.2}, "r²SCAN-D4 against ωB97M-V": {"on_each_member's_sign": {"agree": 3, "disagree": 0}, "on_each_pair's_order": {"agree": 2, "disagree": 0, "too_close_to_tell": 1}, "mean_difference": 0.277, "mean_absolute_difference_as_percent_of_the_mean_size": 2.4, "mean_absolute_difference_in_changes_between_members_as_percent_of_their_mean_size": 18.7}, "B2GP-PLYP-D3(BJ) against ωB97M-V": {"on_each_member's_sign": {"agree": 3, "disagree": 0}, "on_each_pair's_order": {"agree": 2, "disagree": 0, "too_close_to_tell": 1}, "mean_difference": 0.0567, "mean_absolute_difference_as_percent_of_the_mean_size": 0.5, "mean_absolute_difference_in_changes_between_members_as_percent_of_their_mean_size": 8.8}, "CCSD(T) against ωB97M-V": {"on_each_member's_sign": {"agree": 3, "disagree": 0}, "on_each_pair's_order": {"agree": 3, "disagree": 0}, "mean_difference": 0.09, "mean_absolute_difference_as_percent_of_the_mean_size": 0.8, "mean_absolute_difference_in_changes_between_members_as_percent_of_their_mean_size": 5.0}}}, {"quantity": "the threshold at 0 K of dissociative attachment, with the electron on what remains, in eV", "methods_and_checks": ["A threshold is the least energy that an electron has to bring for the parts at rest, with no barrier or resonance calculated, and a negative one means that the step gives out energy. Single points in PySCF, in a triple-zeta basis with diffuse functions (quadruple zeta for CCSD(T)), on ωB97X-D3(BJ) structures, with a shared spin–orbit shift and, unless the value is vertical, zero-point energy. A member may never have been made. Each ion has the lowest form that any start reached. Other isomers weren't searched for, and may lie lower. Thresholds of attachment aren't checked against measurements."], "members": [{"member": "e⁻ + SiBr2 → SiBr⁻ + Br", "ωB97M-V": 2.46, "PBE0-D3(BJ)": 2.27, "r²SCAN-D4": 2.25, "B2GP-PLYP-D3(BJ)": 2.36, "CCSD(T)": 2.27}, {"member": "e⁻ + SiHBr2 → SiHBr⁻ + Br", "ωB97M-V": 1.27, "PBE0-D3(BJ)": 1.43, "r²SCAN-D4": 1.5, "B2GP-PLYP-D3(BJ)": 1.42, "CCSD(T)": 1.27}, {"member": "e⁻ + SiH2Br2 → SiH2Br⁻ + Br", "ωB97M-V": 1.84, "PBE0-D3(BJ)": 1.97, "r²SCAN-D4": 2.02, "B2GP-PLYP-D3(BJ)": 1.99, "CCSD(T)": 1.89}], "agreement": {"margin": 0.05, "all methods": {"on_each_member's_sign": {"agree": 3, "disagree": 0}, "on_each_pair's_order": {"agree": 3, "disagree": 0}}, "PBE0-D3(BJ) against ωB97M-V": {"on_each_member's_sign": {"agree": 3, "disagree": 0}, "on_each_pair's_order": {"agree": 3, "disagree": 0}, "mean_difference": 0.0333, "mean_absolute_difference_as_percent_of_the_mean_size": 8.6, "mean_absolute_difference_in_changes_between_members_as_percent_of_their_mean_size": 29.4}, "r²SCAN-D4 against ωB97M-V": {"on_each_member's_sign": {"agree": 3, "disagree": 0}, "on_each_pair's_order": {"agree": 3, "disagree": 0}, "mean_difference": 0.0667, "mean_absolute_difference_as_percent_of_the_mean_size": 11.1, "mean_absolute_difference_in_changes_between_members_as_percent_of_their_mean_size": 37.0}, "B2GP-PLYP-D3(BJ) against ωB97M-V": {"on_each_member's_sign": {"agree": 3, "disagree": 0}, "on_each_pair's_order": {"agree": 3, "disagree": 0}, "mean_difference": 0.0667, "mean_absolute_difference_as_percent_of_the_mean_size": 7.2, "mean_absolute_difference_in_changes_between_members_as_percent_of_their_mean_size": 21.0}, "CCSD(T) against ωB97M-V": {"on_each_member's_sign": {"agree": 3, "disagree": 0}, "on_each_pair's_order": {"agree": 3, "disagree": 0}, "mean_difference": -0.0467, "mean_absolute_difference_as_percent_of_the_mean_size": 4.3, "mean_absolute_difference_in_changes_between_members_as_percent_of_their_mean_size": 20.2}}}]}